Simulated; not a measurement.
{"formula": "Rb2Sc2As2O", "space_group": "I4/mmm", "property": "relaxed structure and formation energy", "method": {"name": "r²SCAN+rVV10", "program": "dft"}, "notes": ["A learned potential took the relaxation's first steps, and DFT finished it. No distortion of lower symmetry was looked for, except any that an order of spins or orbitals brings, so the crystal may be unstable against one.", "The hull is built from a list of measured and predicted phases of these elements, in the same method. Most of those were relaxed by a learned potential and then loosely by DFT, which in a few left the potential's cell as it was.", "In our tests the cohesive energies of 22 transition metals missed by 0.4 eV per atom on average, and a compound carries its elements' errors in proportion.", "Our list of phases has no other structure of this formula, so none was compared."], "caution": "Some of these results are doubtful; see the notes after them.", "values": {"formation_energy_eV_per_atom": -1.716, "energy_above_hull_meV_per_atom": 8, "cohesive_energy_eV_per_atom": 4.44, "band_gap_eV": 0.23, "gap_is_direct": false, "least_direct_gap_eV": 0.33, "density_g_per_cm3": 4.21, "volume_Å3_per_atom": 24.04, "magnetic_order": "none", "dimensions_of_bonding": 3, "is_polar": false, "nearest_neighbours_Å": {"Sc–O": 2.19, "Sc–As": 2.82, "Rb–O": 3.2}, "neighbours": {"Rb": "1 O at 3.20 Å and 5 As (4 at 3.40 and 1 at 3.82 Å)", "Sc": "2 O at 2.19 Å (180° apart), 4 As at 2.82 Å and 4 Sc at 3.09 Å [ScO₂As₄ octahedron, angles 79 to 101°]", "As": "4 Sc at 2.82 Å and 5 Rb (4 at 3.40 and 1 at 3.82 Å)", "O": "4 Sc at 2.19 Å and 2 Rb at 3.20 Å"}, "shortest_distances_of_other_pairs_Å": {"Rb–Sc": 3.88, "Rb–Rb": 3.91}, "lowest_mixture_of_other_formulas": [{"formula": "Rb3ScAs2", "space_group": "Ibam", "share_of_atoms": 0.571, "formation_energy_eV_per_atom": -0.848, "structure_is_by_analogy": true}, {"formula": "Sc2O3", "space_group": "Ia-3", "share_of_atoms": 0.238, "formation_energy_eV_per_atom": -3.914, "structure_is_from": "the Materials Project"}, {"formula": "ScAs", "space_group": "Fm-3m", "share_of_atoms": 0.191, "formation_energy_eV_per_atom": -1.612, "structure_is_from": "the Materials Project"}], "energy_above_that_mixture_meV_per_atom": 8}, "structure": {"cell": {"a": 4.37, "c": 17.619}, "sites": [["Rb", "4e", 0, 0, 0.1818], ["Sc", "4c", 0, 0.5, 0], ["As", "4e", 0, 0, 0.3984], ["O", "2a", 0, 0, 0]], "relaxed_in": "r²SCAN+rVV10", "before_relaxation": {"source": "a calculated one from the Alexandria database", "space_group": "I4/mmm", "cell": {"a": 4.409, "c": 18.297}, "sites": [["Rb", "4e", 0, 0, 0.1768], ["Sc", "4c", 0, 0.5, 0], ["As", "4e", 0, 0, 0.4014], ["O", "2a", 0, 0, 0]]}}, "notes_on_the_results": {"notes": ["With a gap as narrow as this crystal's, r²SCAN+rVV10 can put the wrong valley lowest, as it does in Ge.", "Through its 4 As and 2 O, Sc shares faces with 4 Sc, edges with 2 Sc, and corners with 2 Sc (Sc–O–Sc 180°). That count leaves out Rb.", "The crystal's strongest bonds, judged by their lengths, formed layers before its relaxation, and now form a three-dimensional network. A bond that joins them, Rb–As, has shortened from 4.11 to 3.82 Å.", "The formation energy is relative to bcc Rb, hcp Sc (ferromagnetic in r²SCAN+rVV10, unlike the real metal; the moments lower that metal by about 40 meV per Sc atom), grey As and O₂ molecules.", "The relaxed crystal is itself among the listed phases, one from our own calculations.", "No moments survive from a start with parallel spins.", "The band gap is indirect, from a point near k = (0.17, 0.16, 0) to Γ. The least direct gap lies at the zone-boundary point k = (0, 0, 1). Here k is in the reciprocal axes of the conventional cell.", "In r²SCAN+rVV10, a gap as narrow as this crystal's is often half the real one, or less."], "on_the_method": {"known_error": "On compounds with a large volume per atom in our tests, it missed measured formation enthalpies by 0.06 eV per atom and volumes by 1.7% on average. Its competing phases and elements may have used any of our builds. Put on one zero, their energies agreed within 0.13 meV per atom in nine of ten, but about one magnetic run in fifty ended in another state."}}, "run_times": {"relaxation_and_ground_state": ["The learned potential PET-MAD, first guess at the structure, which DFT may not use (7 atoms): 14 s on 4 vCPUs (Intel Xeon).", "r²SCAN+rVV10 single point, 5 runs (7 atoms): from 5 s (64 k-points, spin-polarised) to 7 s (64 k-points, spin-polarised, light settings) on 4 vCPUs (AMD EPYC), summing to 30 s.", "r²SCAN+rVV10 relaxation (7 atoms, 100 k-points, 5 steps): 14 s on 4 vCPUs (AMD EPYC).", "r²SCAN+rVV10 single point with band energies, 3 runs (7 atoms, 147 k-points): from 5 s (bands at 26 k-points) to 8 s (bands at 25 k-points) on 4 vCPUs (AMD EPYC), summing to 21 s.", "Together these used 5.3 vCPU-minutes."]}}